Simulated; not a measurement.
{"formula": "Sr6MnO8", "space_group": "Fm-3m", "property": "Bader charges", "method": {"name": "r²SCAN+U (U = 1.7 eV on Mn), with Bader's analysis of the density", "program": "our DFT code", "known_error": "In our tests on over 100 crystals, our DFT code's and VASP's mean charges of an element differed by 0.01 e in the median, and by about 0.3 e at most, in perchlorates, where our DFT code's match a calculation with all the electrons."}, "notes": ["Sites are numbered by element in the order of the structure's list, and are given only where an element's atoms differ by 0.05 e or more.", "A Bader charge is not an oxidation state: in a salt it's usually smaller, and in an alloy it also counts how the atoms share the space.", "Our own script averages the atoms' charges, and gives any maximum of the density on a bond between two like atoms of a non-metal or metalloid to those atoms.", "The remaining notes are on the crystal's structure and ground state.", "In our tests on oxides, the gap in r²SCAN with a U missed measured ones by 0.5 eV on average, and was about as often too wide as too narrow.", "r²SCAN+U can choose the wrong magnetic order, or give one to a crystal that really has none."], "structure": {"cell": {"a": 9.996}, "sites": [["Sr", "24d", 0, 0.25, 0.25], ["Mn", "4a", 0, 0, 0], ["O", "8c", 0.25, 0.25, 0.25], ["O", "24e", 0.201, 0, 0]], "relaxed_in": "r²SCAN+U (U = 1.7 eV on Mn)", "starting_structure": "a guess, made by putting other elements into another crystal's structure, and relaxing or resizing it with learned potentials"}, "values": {"mean_charges_e": {"Sr": 1.55, "Mn": 1.95, "O": -1.41}, "charges_of_unlike_sites_e": {"O1": -1.51, "O2": -1.37}, "mean_basin_volumes_Å3": {"Sr": 17.4, "Mn": 7.5, "O": 16.7}}, "ground_state": {"method": "r²SCAN+U", "program": "our DFT code", "energy_above_hull_meV_per_atom": 98, "magnetic_order": "antiferromagnetic"}, "notes_on_the_results": {"notes": ["The remaining notes are on the crystal's structure and ground state.", "The spins lie 7.1 Å or more apart and hardly couple, so they would be paramagnetic at all but the lowest temperatures."]}, "run_times": {"this_property": ["Our DFT code, r²SCAN+U single point with Bader charges (30 atoms, 108 k-points, spin-polarised): 40 s on 16 vCPUs (AMD EPYC)."]}}